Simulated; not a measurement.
{"material": "amorphous Hf₀.₆Mg₀.₄O₁.₆ on monolayer MoTe₂", "family": "amorphous insulators on monolayer channels", "design": {"channel": "MoTe2", "host": "Hf", "guest": "Mg", "share": 0.4, "nitrogen": 0}, "what": "one periodic stack of amorphous Hf₀.₆Mg₀.₄O₁.₆ and monolayer MoTe₂, with two interfaces", "formula": "Hf34Mg23Mo12H8O95Te24", "method": "A stack is periodic, with one perfect trigonal prismatic sheet of 12 formula units between the two faces of a film of the insulator. The film was melted and quenched alone by the learned potential PET-MAD, with every mass set to 25 u, and four hydrogens on each face, which extra anions balance (two H₂O in an oxide). Restraints kept it within 21 Å, the anions apart, and each hydrogen on an anion near its face. That potential, with D3's dispersion, laid the sheet on the film and set the stack's height. Then r²SCAN+rVV10 relaxed its atoms for up to about eight steps at Γ, and r²SCAN at one other k-point lined up the sheet and the film's middle by the potentials at their atoms. The insulator's edges are medians over 6 cells of the glass alone, which PET-MAD quenched and r²SCAN relaxed. They are from PBE0 with 1/ε∞ of exact exchange, in one snapshot of PET-MAD's zero-point and 300 K vibrations. The sheet is cut from the 2H crystal, as r²SCAN+rVV10 relaxes that. Its edges are the free sheet's in HSE06, each moved as spin–orbit coupling moves r²SCAN's. The code is our DFT code, but for the crystal, the spin–orbit shifts and the glass's ε∞, which are VASP's.", "check_against_measurements": {"summary": "This method failed its check, against 20 barriers for holes by photoemission on MoS₂ and WS₂ of one or more layers. A change of insulator was 1.31 eV off (root mean square), where 0.5 was allowed and predicting no change gives 1.28. The values were 1.0 eV off, and the worst, one each of TiO₂ and ZnO, 2.5 eV. Three changes of channel on silica were 0.95 eV off, against 0.57. Six conduction edges by internal photoemission were from 0.4 eV too low to 1.4 eV too high. These figures are from before hydrogen was tethered to the anions in the melt. The channel's gap, which the barrier for electrons subtracts, is unchecked, as are the density, the permittivity and the bonds.", "properties": {}}, "caveats": ["The barriers rest on the dipoles of the film's faces, which the potential and the assumed amount of hydrogen set, and the standard errors leave that out. The potential feels no long-range field, and nothing keeps a film unpolarised. So a stack's barriers are for the film's middle, between faces whose own can differ by 2 eV. An insulator that is grown on a sheet may meet it quite differently, and its screening of the sheet's gap isn't included.", "A stack has a gap if r²SCAN gives it over 0.3 eV at its one k-point. The others are averaged in, and the mean is unsound if they are the majority.", "By our own rule, a cell is partly crystallised if its cations' strongest Bragg peak is over half a perfect crystal's. Glassy ones have 0.15 to 0.4 of it, and some lie between.", "The hybrid's gaps of these glasses can miss those of real films by about 2 eV either way. Silica's is 9.9 eV against a measured 8.9 (Afanas'ev and Stesmans, 2000).", "The quick quench leaves defects in some films, such as molecules of water, or silicon with under four anions."], "this_stack": {"electron_barrier_ev": 2.287, "hole_barrier_ev": 2.58, "r2scan_gap_at_one_k_point_ev": 1.5}, "mean_of_all_stacks": {"electron_barrier_ev": 2.439, "hole_barrier_ev": 2.426, "percent_with_a_gap": 100.0}, "partly_crystallised": false, "strongest_bragg_peak_of_the_cations": 0.394, "closest_pair_across_without_hydrogen": {"atoms": "Te–O", "angstrom": 3.16}, "hydrogens_on_no_anion": 0, "quench_ps": 13.8, "structure_from_learned_potential": {"lattice_angstrom": [[12.271, 0.0, 0.0], [-6.135, 10.627, 0.0], [0.0, 0.0, 25.677]], "sites_fractional": [["Mo", 0.1715, 0.678, 0.0688], ["Te", 0.8384, 0.3406, 0.0004], ["Te", 0.8383, 0.3424, 0.1412], ["Mo", 0.3382, 0.008, 0.0698], ["Te", 0.0036, 0.6743, 0.9988], ["Te", 0.0053, 0.6756, 0.1393], ["Mo", 0.1716, 0.1752, 0.0702], ["Te", 0.838, 0.8417, 0.9998], ["Te", 0.8381, 0.8407, 0.1393], ["Mo", 0.3406, 0.5078, 0.0696], ["Te", 0.0049, 0.1751, 0.0006], ["Te", 0.0043, 0.1738, 0.1403], ["Mo", 0.5043, 0.8413, 0.0695], ["Te", 0.1693, 0.5052, 0.0023], ["Te", 0.1744, 0.5124, 0.137], ["Mo", 0.5044, 0.3414, 0.07], ["Te", 0.1718, 0.0089, 0.9998], ["Te", 0.1712, 0.0077, 0.1396], ["Mo", 0.6714, 0.6746, 0.0695], ["Te", 0.3378, 0.3403, 0.9997], ["Te", 0.338, 0.3415, 0.1401], ["Mo", 0.8381, 0.0079, 0.0701], ["Te", 0.5047, 0.6747, 0.9992], ["Te", 0.5054, 0.675, 0.1395], ["Mo", 0.6727, 0.1756, 0.0706], ["Te", 0.3387, 0.8422, 0.9989], ["Te", 0.338, 0.8416, 0.1394], ["Mo", 0.8387, 0.5079, 0.0699], ["Te", 0.5057, 0.1748, 0.0005], ["Te", 0.5044, 0.1748, 0.1399], ["Mo", 0.0049, 0.8415, 0.0694], ["Te", 0.6713, 0.5072, 0.9998], ["Te", 0.6717, 0.5083, 0.1394], ["Mo", 0.0024, 0.3394, 0.0712], ["Te", 0.672, 0.0088, 0.0002], ["Te", 0.6709, 0.0072, 0.1398], ["Mg", 0.607, 0.1163, 0.3496], ["O", 0.5483, 0.9921, 0.7186], ["Hf", 0.2225, 0.2254, 0.3891], ["O", 0.1906, 0.8623, 0.4003], ["Mg", 0.4596, 0.132, 0.4423], ["Mg", 0.9887, 0.7621, 0.8191], ["Hf", 0.1375, 0.7006, 0.7414], ["O", 0.0039, 0.0843, 0.4045], ["O", 0.6533, 0.6102, 0.7973], ["Hf", 0.0943, 0.2503, 0.6151], ["O", 0.862, 0.524, 0.428], ["Hf", 0.8429, 0.5711, 0.5009], ["O", 0.7416, 0.6397, 0.464], ["O", 0.709, 0.0342, 0.3893], ["Mg", 0.5227, 0.5128, 0.5806], ["Mg", 0.7684, 0.763, 0.5578], ["Hf", 0.3583, 0.9598, 0.7185], ["O", 0.6417, 0.2188, 0.4151], ["Mg", 0.0203, 0.929, 0.3801], ["O", 0.7413, 0.3507, 0.616], ["O", 0.5895, 0.6819, 0.5319], ["O", 0.0477, 0.2889, 0.3446], ["Mg", 0.32, 0.0521, 0.3513], ["O", 0.9255, 0.1275, 0.8654], ["O", 0.9014, 0.8673, 0.818], ["O", 0.1733, 0.328, 0.6868], ["Mg", 0.8976, 0.1576, 0.3852], ["O", 0.2175, 0.565, 0.8918], ["O", 0.0747, 0.377, 0.2453], ["O", 0.9853, 0.8569, 0.6439], ["O", 0.6353, 0.7078, 0.3642], ["O", 0.7797, 0.271, 0.7509], ["Hf", 0.9295, 0.3167, 0.5004], ["O", 0.0412, 0.7024, 0.4867], ["O", 0.733, 0.5082, 0.7055], ["O", 0.5755, 0.2244, 0.695], ["O", 0.0252, 0.9206, 0.4608], ["Hf", 0.6679, 0.0702, 0.4664], ["Hf", 0.3797, 0.9788, 0.5569], ["O", 0.1146, 0.1569, 0.5525], ["Mg", 0.4991, 0.3445, 0.3547], ["O", 0.21, 0.5874, 0.6908], ["Hf", 0.2945, 0.6198, 0.6152], ["O", 0.29, 0.2604, 0.6161], ["O", 0.6531, 0.9537, 0.5274], ["Hf", 0.4248, 0.2179, 0.6529], ["O", 0.6491, 0.1183, 0.8256], ["O", 0.9836, 0.489, 0.3479], ["Hf", 0.0947, 0.5241, 0.8358], ["Mg", 0.6343, 0.2729, 0.5519], ["O", 0.9922, 0.238, 0.77], ["O", 0.9312, 0.3689, 0.8522], ["O", 0.1874, 0.8969, 0.5615], ["O", 0.3154, 0.6225, 0.532], ["O", 0.8846, 0.6859, 0.5647], ["O", 0.6846, 0.6443, 0.6175], ["O", 0.9149, 0.3152, 0.4208], ["Mg", 0.3543, 0.4091, 0.6707], ["O", 0.6847, 0.4576, 0.5436], ["O", 0.6933, 0.4526, 0.3494], ["Hf", 0.0063, 0.0649, 0.4847], ["Hf", 0.5704, 0.4646, 0.7388], ["O", 0.4, 0.3064, 0.7224], ["Mg", 0.5888, 0.6982, 0.6606], ["O", 0.375, 0.2025, 0.4], ["O", 0.4437, 0.1851, 0.5748], ["O", 0.9392, 0.5829, 0.6417], ["O", 0.7774, 0.2498, 0.3217], ["O", 0.8771, 0.9426, 0.5406], ["Hf", 0.7538, 0.5272, 0.6251], ["Mg", 0.1976, 0.3648, 0.2935], ["O", 0.1682, 0.0661, 0.3417], ["Mg", 0.8636, 0.5402, 0.7543], ["O", 0.5182, 0.0722, 0.5041], ["O", 0.1636, 0.1951, 0.2609], ["O", 0.1041, 0.6863, 0.8248], ["O", 0.1542, 0.4409, 0.5996], ["O", 0.1936, 0.8929, 0.7653], ["O", 0.31, 0.0681, 0.4957], ["O", 0.0096, 0.5105, 0.7561], ["Mg", 0.5531, 0.5527, 0.4743], ["O", 0.8415, 0.5875, 0.8273], ["Hf", 0.5958, 0.2129, 0.7752], ["Mg", 0.0224, 0.6626, 0.3902], ["O", 0.1618, 0.1219, 0.81], ["O", 0.3303, 0.7931, 0.7532], ["Hf", 0.8124, 0.0488, 0.5735], ["Hf", 0.754, 0.2483, 0.6704], ["O", 0.486, 0.1766, 0.3122], ["Hf", 0.163, 0.8891, 0.4768], ["O", 0.4071, 0.4055, 0.52], ["Hf", 0.0836, 0.9115, 0.7102], ["Hf", 0.3483, 0.8174, 0.4085], ["O", 0.8672, 0.1192, 0.4826], ["Mg", 0.9497, 0.347, 0.2972], ["O", 0.1171, 0.4465, 0.4794], ["O", 0.4346, 0.8374, 0.5799], ["O", 0.1499, 0.657, 0.5842], ["O", 0.7316, 0.7903, 0.7119], ["O", 0.9464, 0.345, 0.6674], ["O", 0.4154, 0.0878, 0.7767], ["O", 0.9896, 0.9994, 0.7263], ["O", 0.1769, 0.6389, 0.4194], ["Mg", 0.5948, 0.9556, 0.7873], ["Mg", 0.6067, 0.8461, 0.3829], ["O", 0.9488, 0.2436, 0.5679], ["Mg", 0.3008, 0.1583, 0.7673], ["Hf", 0.7237, 0.8037, 0.7846], ["O", 0.255, 0.4073, 0.4168], ["Hf", 0.989, 0.0611, 0.7985], ["O", 0.7461, 0.2378, 0.5104], ["O", 0.4274, 0.7452, 0.3629], ["O", 0.6996, 0.1035, 0.6229], ["O", 0.4395, 0.623, 0.4514], ["Hf", 0.0527, 0.7552, 0.6079], ["O", 0.3443, 0.3641, 0.3335], ["Hf", 0.0784, 0.3952, 0.7236], ["O", 0.4543, 0.7494, 0.6743], ["Mg", 0.8629, 0.9243, 0.6677], ["O", 0.9149, 0.7438, 0.369], ["O", 0.2697, 0.0663, 0.6935], ["Hf", 0.3008, 0.2187, 0.5354], ["O", 0.5385, 0.4093, 0.6425], ["O", 0.9794, 0.726, 0.742], ["O", 0.5942, 0.364, 0.7949], ["O", 0.2207, 0.5186, 0.7841], ["Hf", 0.3838, 0.6586, 0.7455], ["O", 0.177, 0.8118, 0.6734], ["O", 0.6943, 0.8892, 0.6251], ["Hf", 0.4129, 0.557, 0.3754], ["O", 0.2496, 0.5214, 0.3357], ["Mg", 0.2927, 0.47, 0.4894], ["Hf", 0.1498, 0.6207, 0.5048], ["O", 0.9529, 0.4834, 0.531], ["O", 0.4222, 0.0028, 0.6373], ["Hf", 0.7931, 0.3726, 0.3788], ["O", 0.5217, 0.8751, 0.4475], ["O", 0.9374, 0.091, 0.6355], ["O", 0.4699, 0.557, 0.7218], ["Hf", 0.4959, 0.7685, 0.5126], ["O", 0.4128, 0.5536, 0.6204], ["Hf", 0.841, 0.2046, 0.8159], ["O", 0.5386, 0.7736, 0.7893], ["O", 0.1976, 0.1971, 0.4672], ["O", 0.2992, 0.8236, 0.4903], ["O", 0.5297, 0.4858, 0.4035], ["Hf", 0.1131, 0.4515, 0.3908], ["O", 0.7752, 0.9965, 0.7904], ["Hf", 0.7317, 0.6207, 0.3847], ["Hf", 0.553, 0.9285, 0.6439], ["O", 0.4344, 0.9974, 0.3834], ["Mg", 0.0003, 0.4724, 0.6087], ["H", 0.105, 0.4544, 0.2264], ["H", 0.1605, 0.1344, 0.2883], ["H", 0.499, 0.1931, 0.2754], ["H", 0.0896, 0.1515, 0.2395], ["H", 0.7143, 0.5925, 0.8165], ["H", 0.9853, 0.1826, 0.8909], ["H", 0.2963, 0.567, 0.8938], ["H", 0.8264, 0.5287, 0.8548]]}, "structure_after_r2scan": {"lattice_angstrom": [[12.271, 0.0, 0.0], [-6.135, 10.627, 0.0], [0.0, 0.0, 25.677]], "sites_fractional": [["Mo", 0.0975, 0.7149, 0.0637], ["Te", 0.7647, 0.365, 0.9909], ["Te", 0.7633, 0.3657, 0.1374], ["Mo", 0.279, 0.0321, 0.0635], ["Te", 0.9308, 0.6989, 0.9906], ["Te", 0.9307, 0.6992, 0.1366], ["Mo", 0.0977, 0.2133, 0.0642], ["Te", 0.764, 0.8656, 0.9903], ["Te", 0.764, 0.8651, 0.1365], ["Mo", 0.278, 0.532, 0.0631], ["Te", 0.9309, 0.2002, 0.992], ["Te", 0.9301, 0.1971, 0.1372], ["Mo", 0.4163, 0.851, 0.0633], ["Te", 0.0943, 0.5314, 0.9999], ["Te", 0.0976, 0.5339, 0.1271], ["Mo", 0.4169, 0.3509, 0.0635], ["Te", 0.0976, 0.0323, 0.9993], ["Te", 0.0973, 0.0313, 0.1278], ["Mo", 0.5979, 0.7133, 0.0635], ["Te", 0.2635, 0.3644, 0.9908], ["Te", 0.2654, 0.3665, 0.1363], ["Mo", 0.7783, 0.0313, 0.0636], ["Te", 0.4311, 0.6986, 0.9907], ["Te", 0.4304, 0.6983, 0.136], ["Mo", 0.5979, 0.2135, 0.0638], ["Te", 0.2642, 0.8655, 0.9903], ["Te", 0.265, 0.866, 0.1365], ["Mo", 0.7792, 0.5319, 0.0638], ["Te", 0.4315, 0.1988, 0.9906], ["Te", 0.4308, 0.1988, 0.1365], ["Mo", 0.9159, 0.8507, 0.0634], ["Te", 0.5981, 0.532, 0.9992], ["Te", 0.5978, 0.5322, 0.1278], ["Mo", 0.9148, 0.3506, 0.0649], ["Te", 0.5979, 0.0324, 0.9992], ["Te", 0.5974, 0.0317, 0.1278], ["Mg", 0.6289, 0.119, 0.3522], ["O", 0.5603, 0.9821, 0.7222], ["Hf", 0.242, 0.2267, 0.3937], ["O", 0.2031, 0.8563, 0.4035], ["Mg", 0.483, 0.1341, 0.4457], ["Mg", 0.0108, 0.7579, 0.8197], ["Hf", 0.1474, 0.6875, 0.7408], ["O", 0.0407, 0.0957, 0.4078], ["O", 0.6705, 0.6037, 0.7964], ["Hf", 0.1199, 0.235, 0.6132], ["O", 0.8878, 0.5289, 0.4296], ["Hf", 0.8591, 0.5691, 0.5024], ["O", 0.7555, 0.6337, 0.4651], ["O", 0.7215, 0.0318, 0.3852], ["Mg", 0.5349, 0.5057, 0.5832], ["Mg", 0.7807, 0.765, 0.5625], ["Hf", 0.3694, 0.9493, 0.721], ["O", 0.6705, 0.2198, 0.4216], ["Mg", 0.0467, 0.932, 0.3846], ["O", 0.754, 0.3432, 0.6192], ["O", 0.6032, 0.6763, 0.5343], ["O", 0.0593, 0.2884, 0.3445], ["Mg", 0.3445, 0.0591, 0.3538], ["O", 0.9467, 0.1227, 0.8655], ["O", 0.9184, 0.8615, 0.8162], ["O", 0.1861, 0.3176, 0.6861], ["Mg", 0.9171, 0.1524, 0.389], ["O", 0.2251, 0.531, 0.8939], ["O", 0.0934, 0.378, 0.2442], ["O", 0.0002, 0.8522, 0.6434], ["O", 0.6512, 0.7075, 0.3643], ["O", 0.7913, 0.2607, 0.7535], ["Hf", 0.9528, 0.3095, 0.4987], ["O", 0.0599, 0.7019, 0.4957], ["O", 0.7516, 0.4995, 0.7068], ["O", 0.5872, 0.2155, 0.6983], ["O", 0.0504, 0.9285, 0.4657], ["Hf", 0.6848, 0.0594, 0.4656], ["Hf", 0.4014, 0.974, 0.5592], ["O", 0.1432, 0.1164, 0.5598], ["Mg", 0.5157, 0.3455, 0.3567], ["O", 0.2179, 0.5749, 0.69], ["Hf", 0.3032, 0.6036, 0.616], ["O", 0.3131, 0.2602, 0.6177], ["O", 0.6693, 0.9428, 0.5265], ["Hf", 0.4393, 0.21, 0.6554], ["O", 0.6622, 0.1088, 0.8286], ["O", 0.0018, 0.4915, 0.348], ["Hf", 0.1082, 0.5109, 0.8366], ["Mg", 0.6585, 0.2581, 0.5537], ["O", 0.0023, 0.2284, 0.7695], ["O", 0.9435, 0.358, 0.8536], ["O", 0.2119, 0.8934, 0.5643], ["O", 0.3306, 0.6152, 0.534], ["O", 0.8946, 0.6814, 0.5664], ["O", 0.6959, 0.6347, 0.6197], ["O", 0.9336, 0.3189, 0.4218], ["Mg", 0.3688, 0.4011, 0.6738], ["O", 0.7063, 0.4445, 0.5435], ["O", 0.7113, 0.4542, 0.3523], ["Hf", 0.0262, 0.072, 0.4912], ["Hf", 0.5868, 0.4554, 0.7386], ["O", 0.4133, 0.2987, 0.7248], ["Mg", 0.6043, 0.6921, 0.6628], ["O", 0.3961, 0.2053, 0.4049], ["O", 0.4633, 0.1767, 0.5784], ["O", 0.9555, 0.5791, 0.6414], ["O", 0.7926, 0.2574, 0.3217], ["O", 0.8884, 0.9448, 0.5417], ["Hf", 0.7696, 0.5204, 0.6263], ["Mg", 0.2114, 0.3598, 0.2939], ["O", 0.1924, 0.0677, 0.3446], ["Mg", 0.8746, 0.5277, 0.7593], ["O", 0.5456, 0.0778, 0.5073], ["O", 0.1772, 0.1882, 0.264], ["O", 0.1221, 0.6748, 0.8258], ["O", 0.1608, 0.4234, 0.5984], ["O", 0.2031, 0.8814, 0.7669], ["O", 0.3312, 0.0638, 0.4967], ["O", 0.0213, 0.4976, 0.7575], ["Mg", 0.5675, 0.5483, 0.4763], ["O", 0.8596, 0.5848, 0.8307], ["Hf", 0.6071, 0.2021, 0.7782], ["Mg", 0.0409, 0.6639, 0.3896], ["O", 0.176, 0.116, 0.8122], ["O", 0.3399, 0.7807, 0.7529], ["Hf", 0.822, 0.0531, 0.5727], ["Hf", 0.766, 0.2421, 0.6735], ["O", 0.5096, 0.1831, 0.317], ["Hf", 0.1805, 0.8866, 0.4803], ["O", 0.4294, 0.4026, 0.5222], ["Hf", 0.0943, 0.9004, 0.7107], ["Hf", 0.364, 0.816, 0.4103], ["O", 0.8766, 0.1088, 0.4689], ["Mg", 0.9668, 0.3481, 0.2967], ["O", 0.1366, 0.4434, 0.4794], ["O", 0.4557, 0.8364, 0.5801], ["O", 0.1635, 0.6467, 0.5857], ["O", 0.7488, 0.7908, 0.7127], ["O", 0.957, 0.3387, 0.6672], ["O", 0.4263, 0.0786, 0.7789], ["O", 0.0082, 0.9986, 0.7249], ["O", 0.1925, 0.6373, 0.4211], ["Mg", 0.6084, 0.9464, 0.7906], ["Mg", 0.6209, 0.8453, 0.3803], ["O", 0.0043, 0.211, 0.5469], ["Mg", 0.3124, 0.1492, 0.7685], ["Hf", 0.7393, 0.7971, 0.7854], ["O", 0.2722, 0.408, 0.4168], ["Hf", 0.005, 0.0554, 0.7981], ["O", 0.7794, 0.2009, 0.5297], ["O", 0.4404, 0.7432, 0.3636], ["O", 0.7125, 0.0955, 0.6278], ["O", 0.4536, 0.62, 0.4526], ["Hf", 0.0672, 0.7507, 0.6064], ["O", 0.359, 0.361, 0.335], ["Hf", 0.09, 0.3835, 0.7225], ["O", 0.4671, 0.7395, 0.6753], ["Mg", 0.8799, 0.9276, 0.6672], ["O", 0.9321, 0.7468, 0.3719], ["O", 0.2822, 0.0579, 0.6954], ["Hf", 0.324, 0.2113, 0.5372], ["O", 0.5551, 0.4026, 0.6467], ["O", 0.9909, 0.7134, 0.7429], ["O", 0.6142, 0.3584, 0.7955], ["O", 0.235, 0.5097, 0.7837], ["Hf", 0.399, 0.6503, 0.747], ["O", 0.187, 0.8031, 0.6741], ["O", 0.7106, 0.8844, 0.625], ["Hf", 0.4292, 0.5568, 0.3763], ["O", 0.2657, 0.5193, 0.3357], ["Mg", 0.3076, 0.4586, 0.4909], ["Hf", 0.1673, 0.6152, 0.5062], ["O", 0.9648, 0.4689, 0.5308], ["O", 0.4358, 0.9912, 0.6405], ["Hf", 0.8146, 0.3763, 0.38], ["O", 0.54, 0.8716, 0.4473], ["O", 0.9507, 0.0973, 0.6349], ["O", 0.4863, 0.5506, 0.7229], ["Hf", 0.5111, 0.7626, 0.5133], ["O", 0.4221, 0.5409, 0.6224], ["Hf", 0.8537, 0.1945, 0.8176], ["O", 0.5515, 0.7641, 0.7912], ["O", 0.2189, 0.2143, 0.4744], ["O", 0.3196, 0.8193, 0.4915], ["O", 0.5454, 0.4868, 0.4042], ["Hf", 0.1309, 0.452, 0.3905], ["O", 0.7887, 0.9883, 0.7926], ["Hf", 0.7484, 0.6222, 0.3862], ["Hf", 0.5661, 0.9192, 0.6469], ["O", 0.4527, 0.9993, 0.3876], ["Mg", 0.0143, 0.469, 0.61], ["H", 0.123, 0.4495, 0.2214], ["H", 0.1795, 0.1312, 0.2923], ["H", 0.5289, 0.2037, 0.2808], ["H", 0.1021, 0.1389, 0.2437], ["H", 0.7307, 0.5878, 0.8169], ["H", 0.0121, 0.1845, 0.8875], ["H", 0.3101, 0.5493, 0.8892], ["H", 0.8418, 0.5283, 0.8595]]}, "definitions": "The barrier for holes is the channel's valence edge less the insulator's, and that for electrons is the insulator's conduction edge less the channel's. By our own rule, the glass's valence edge passes over one filled level for every 20 anions, which in oxides usually puts it 0.2 to 0.7 eV under the highest, and with nitrogen can put it further. Its conduction edge passes over up to as many empty levels that are spread over fewer than ten atoms.", "run_times": ["r²SCAN and HSE06 on the channel in our DFT code, 2 runs (3 to 12 atoms): 17 to 235 s each on 16 vCPUs (AMD EPYC, Intel Xeon).", "melt, quench and vibrations of the glass with PET-MAD, 6 runs (104 atoms): 1,534 to 2,556 s each on 4 vCPUs (AMD EPYC).", "r²SCAN relaxation of the glass in our DFT code, 6 runs (104 atoms): 89 to 651 s each on 16 vCPUs (AMD EPYC, Intel Xeon).", "levels of the glass in our DFT code, once with HSE06 and twice with dielectric-dependent PBE0, 6 runs (104 atoms): 507 to 1,567 s each on 16 vCPUs (AMD EPYC, Intel Xeon).", "melt and quench of the film with PET-MAD, 16 runs (160 atoms): 1,097 to 3,594 s each on 4 vCPUs (AMD EPYC, Intel Xeon).", "relaxation of the sheet on the film with PET-MAD and D3, 16 runs (196 atoms): 483 to 743 s each on 4 vCPUs (AMD EPYC).", "r²SCAN+rVV10 relaxation of the stack in our DFT code, 16 runs (196 atoms): 129 to 332 s each on 16 vCPUs (AMD EPYC, Intel Xeon)."]}